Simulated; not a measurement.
{"formula": "SrIn2O4", "space_group": "Pnma", "property": "point defect", "of": {"defect": "In vacancy", "site": ["In", "4c", 0.0695, 0.25, 0.3887]}, "method": {"name": "HSE06 supercell at one k-point, with the atoms relaxed from where r²SCAN left them after a search in PBEsol, and corrected for its size, with r²SCAN's changes of energy in a larger supercell of 168 atoms", "program": "VASP 6.6.1, with our DFT code for the band gap and the permittivities, and pydefect 0.10.1 for the correction", "known_error": "This sort of defect wasn't checked systematically, but donors' levels deeper than 0.1 eV were 0.3 eV from measured ones on average, and anion vacancies' 0.5 eV; it binds localised holes less deeply than our study in r²SCAN, by up to 2 eV in the widest gaps; those tests had no larger supercell and no relaxation in the hybrid."}, "notes": ["At a charge of −1 or above, the vacancy's holes can bond the anions around it in many ways. So further starting structures brought those anions together, or moved one towards the empty site. The most promising new structures, if any, were also relaxed in r²SCAN, and count where it finds them clearly lower. A still lower one isn't ruled out.", "Only the nearest neighbours are listed, so longer bonds may be left out. An element's sites are numbered in the order in which the structure lists them.", "The remaining notes are on the crystal's structure and ground state.", "The gap in r²SCAN is typically 20 to 30% too narrow, by our tests."], "caution": "Some of these results are doubtful; see the notes after them.", "structure": {"cell": {"a": 9.85, "b": 3.276, "c": 11.531}, "sites": [["Sr", "4c", 0.2442, 0.25, 0.1526], ["In", "4c", 0.0695, 0.25, 0.3887], ["In", "4c", 0.0812, 0.25, 0.8939], ["O", "4c", 0.0805, 0.25, 0.5745], ["O", "4c", 0.2933, 0.25, 0.8334], ["O", "4c", 0.3792, 0.25, 0.5211], ["O", "4c", 0.4773, 0.25, 0.2828]], "relaxed_in": "r²SCAN", "starting_structure": "a measured one from the Crystallography Open Database"}, "values": {"host_band_gap_eV": 3.48, "stable_charges": null, "transition_levels": [{"charges": "+3/+1", "above_valence_band_eV": null, "below_conduction_band_eV": null}, {"charges": "+1/-2", "above_valence_band_eV": 1.29, "below_conduction_band_eV": 2.19}, {"charges": "-2/-3", "above_valence_band_eV": 1.87, "below_conduction_band_eV": 1.61}]}, "ground_state": {"method": "r²SCAN", "program": "our DFT code", "energy_above_hull_meV_per_atom": 0, "magnetic_order": "none"}, "notes_on_the_results": {"notes": ["Charges from +3 to −3 were calculated, in a supercell of 84 atoms whose images lie 9.8 Å apart. There, at one mean-value k-point, away from Γ, VASP relaxed 119 defect structures with PBEsol, and then, with r²SCAN, the best at each charge that the defect held. A relaxation stops, often at its first step in the second functional, once it is predicted to gain under 4 meV more in the first or 8 meV in the second, and that gain is counted. One that runs out of steps may have up to 50 meV left. The size correction (after Kumagai and Oba) uses a static permittivity of 12.5 to 14.5 by axis. Each of two sites of In had its own search through the charges. The numbers here are for the site In1, on which the defect costs least in r²SCAN, to within 0.1 eV, in mid-gap.", "VASP then relaxed the perfect cell and eight of the defect's structures in HSE06, on the same lattice. The perfect cell's atoms moved by up to 0.01 Å, which gained 0.02 eV, and the defect's structures were given the same moves beforehand. The valence-band top is the perfect cell's highest level, moved by r²SCAN's step from its k-point to the true top. The gap of 3.48 eV is HSE06's by our DFT code on r²SCAN's structure, plus the 0.02 eV by which relaxing widened it at the cell's k-point.", "The study in r²SCAN has these doubts. At a charge of +3, but for the move of the valence-band top to HSE06's, holes are bound hardly more deeply than in the perfect crystal, if at all, and may lie on the host. So that charge isn't counted. With the Fermi level at the conduction-band bottom, Sr on In's site and a distant vacancy of Sr together may cost less, so there this vacancy may turn into such a pair. The charge +2 came out stable among r²SCAN's own states, so the level that skips it may be false. By this method a hole also traps itself in the perfect crystal, by 0.47 eV, so no more than the rest of its depth binds it to the defect. Whether a charge more positive than +1 is stable isn't known, since that turns on an energy that this method can't give. The hybrid started only from its structures, so a level beside a charge of +3 isn't settled here either.", "A hybrid can put a charge's structures and spins in another order than r²SCAN does, and tends to favour bonds between anions. So any other one that r²SCAN had relaxed was to be repeated too, if by r²SCAN's differences of energy it would come within 0.5 eV of being stable in HSE06, or within 0.8 eV where it has more such bonds than r²SCAN's choice. That added two relaxations, at a charge of +3 and +1, but none of them changes the stable states. These states were compared only in the first supercell.", "With r²SCAN, VASP also relaxed the states that are stable or nearly so in a larger supercell, of 168 atoms whose images lie 13.9 Å apart, and corrected them likewise. That changed their energies by −0.11 eV at +3, +0.02 eV at +1, −0.05 eV at 0, −0.01 eV at −1, −0.10 eV at −2 and −0.10 eV at −3. HSE06 wasn't run in that cell, and its energies at those charges are given the same changes.", "As the Fermi level rises through the gap, the defect's charge seems to go from +3 to +1, then −2, then −3. (+3/+1) isn't settled, and came out 0.40 eV above the valence-band top and 3.09 eV below the conduction-band bottom. It takes more than one electron at once, but there the charge +2 lies 0.04 eV higher, so near that a negative U isn't shown. (+1/−2) lies 1.29 eV above the valence-band top and 2.19 eV below the conduction-band bottom. It takes more than one electron at once, but a charge between may be stable, so a negative U isn't shown. (−2/−3) lies 1.87 eV above the valence-band top and 1.61 eV below the conduction-band bottom.", "Counting from the valence-band top, the study from r²SCAN's energies, in HSE06's gap of 3.46 eV on r²SCAN's structure, has (+3/+1) at 0.30 eV; (+1/−2) unsettled at 1.10 eV; (−2/−3) at 2.16 eV. That study's energy at a charge of −2 isn't plain r²SCAN's, whose self-interaction tends to spread a carrier. The trapped hole's energy is taken from its orbital, as calculated in the same structure without that carrier. Not all of that study's levels are settled.", "At a charge of −3, its 6 nearest O (at first 2.14 to 2.24 Å away) move about 0.25 Å outwards. At a charge of −2, with one unpaired electron and 82% of the atoms' spin on one O, its 6 nearest O (at first 2.14 to 2.24 Å away) move about 0.25 Å outwards. At a charge of +1, one O atom nearby moves 2.1 Å, into the empty site, and then has 2 O at 1.45 Å. At a charge of +3, one O atom nearby moves 1.9 Å, into the empty site, and then has 2 O at 1.39 to 1.52 Å, while one other O atom moves 1.2 Å towards the site, and 4 atoms have between them formed 3 O–O bonds of 1.39 to 1.52 Å.", "At a charge of −1 it can rearrange, but the best such structure that was found misses being stable by 0.20 eV where it comes nearest: its 6 nearest O (at first 2.14 to 2.24 Å away) move by up to 0.3 Å outwards and 0.6 Å inwards, and two O have formed a bond of 1.51 Å.", "The defect's own relaxation in HSE06 gained 0.16 eV at +3, 0.14 eV at +2, 0.15 eV at +1, 0.34 eV at 0, 0.03 eV at −1, 0.05 eV at −2 and 0.02 eV at −3. With self-interaction taken out, the study in r²SCAN traps a hole 2.16 eV from the valence-band top, at a charge of −2. Methods can differ by half an eV or more on such a carrier, even on one structure.", "The levels on the other site are only for information, and are from r²SCAN's energies in the first supercell, counted from HSE06's valence-band top. On In2 it costs 1.05 eV more in mid-gap, and has (+1/−2) unsettled at 1.52 eV; (−2/−3) at 2.15 eV. Another site is within 0.1 eV of the cheapest somewhere in the gap, and its deepest level may differ from the reported site's by over 0.25 eV, so the real crystal may have both sites' levels. So a lower state on another site may have been missed.", "HSE06 often makes so wide a gap too narrow, by a few tenths of an eV or, in the widest, by over 2 eV, so levels may lie further from one edge or both than is given, and one just inside the true gap may be missed.", "Separate calculations, on this crystal or similar ones, suggest that, at a charge of −1 or −3, the vacancy may have a lower structure than this search found, in which an atom of another element has left its own site for the empty one. So the values that this is estimated to change most aren't given, and others may be off by some tenths of an eV. The other values and notes are for the structures that were found, which may persist behind a barrier that wasn't calculated."]}, "run_times": {"this_property": ["Our DFT code, r²SCAN single point (28 atoms, 24 k-points): 14 s on 4 vCPUs (Intel Xeon 6975P-C).", "Our DFT code, HSE06 single point with band energies (28 atoms, 24 k-points, bands at 7 k-points): 2.5 min on 16 vCPUs (AMD EPYC).", "Our DFT code, r²SCAN single point with band energies (28 atoms, 81 k-points, bands at 4 k-points): 41 s on 4 vCPUs (Intel Xeon Platinum 8259CL).", "Our DFT code, r²SCAN DFPT Γ-point phonons, permittivity and Born charges with their ground state (28 atoms, 48 k-points, further k-points of its own for the field's response): 22 min on 4 vCPUs (Intel Xeon Platinum 8259CL).", "pydefect, finite-size charge corrections, 163 runs: 2 to 6 s each on 4 vCPUs, summing to 6.4 min.", "Its runs, timed or not, include those on the perfect crystal, and the semilocal search for the defect's structures."]}}